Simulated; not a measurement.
{"formula": "ZrTa2Al", "space_group": "P4mm", "property": "Bader charges", "method": {"name": "r²SCAN, with Bader's analysis of the density", "program": "our DFT code", "known_error": "In our tests on over 100 crystals, our DFT code's and VASP's mean charges of an element differed by 0.01 e in the median, and by about 0.3 e at most, in perchlorates, where our DFT code's match a calculation with all the electrons."}, "notes": ["Sites are numbered by element in the order of the structure's list, and are given only where an element's atoms differ by 0.05 e or more.", "A Bader charge is not an oxidation state: in a salt it's usually smaller, and in an alloy it also counts how the atoms share the space.", "Our own script averages the atoms' charges, and gives any maximum of the density on a bond between two like atoms of a non-metal or metalloid to those atoms.", "Electrons between the atoms, as in an electride, count as an atom's unless the density has a maximum there.", "The values leave out spin–orbit coupling."], "structure": {"cell": {"a": 3.419, "c": 6.389}, "sites": [["Zr", "1a", 0, 0, 0], ["Ta", "1a", 0, 0, 0.4956], ["Ta", "1b", 0.5, 0.5, 0.2685], ["Al", "1b", 0.5, 0.5, 0.7277]], "relaxed_in": "r²SCAN", "starting_structure": "a calculated one from the Alexandria database"}, "values": {"mean_charges_e": {"Zr": 0.97, "Ta": -0.29, "Al": -0.39}, "charges_of_unlike_sites_e": {"Ta1": -0.15, "Ta2": -0.43}, "mean_basin_volumes_Å3": {"Zr": 16.5, "Ta": 20.2, "Al": 17.8}}, "ground_state": {"method": "r²SCAN", "program": "our DFT code", "energy_above_hull_meV_per_atom": 104, "magnetic_order": "none"}, "run_times": {"this_property": ["Our DFT code, r²SCAN single point with Bader charges (4 atoms, 2,744 k-points): 46 s on 4 vCPUs (Intel Xeon)."]}}